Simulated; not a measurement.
{"material": "amorphous Ge₃₀Sb₂₁Se₄₉", "family": "selector and phase-change alloys", "design": {"base": "Se", "second": "Sb", "second_percent": 21, "third": "Ge", "third_percent": 30, "fourth": null, "fourth_percent": 0}, "nominal_atomic_percent": {"Ge": 30.0, "Sb": 21.0, "Se": 49.0}, "method": "One cell of this glass, which learned potentials quenched from the melt and DFT then relaxed. One cell's values scatter about the glass's. The melts were cooled under a load, which was chosen to bring six trial glasses near their measured densities. So fast a quench leaves more disorder than a real glass has, and the composition may really crystallise or unmix. VASP then calculated the cells in r²SCAN+rVV10 at one k-point, without spin. A cell counts as relaxed if no force is over 0.15 eV/Å. A learned potential proposes how the ions follow a strain or a field, and directions in which it slides are pinned. That can leave one cell's modulus a fifth too high. The moduli are Voigt's averages, an upper bound. Neighbours are counted within 0.4 Å of the sum of their covalent radii but not across four-membered rings, and their means are over the atoms. The mean bond length averages each kind of bond's median. The formation energy is from the elements' crystals and molecules, whose runs had their own cutoff and k-meshes, with no correction. The electrons' responses are plain r²SCAN's. The spectrum is of independent electrons on a finer mesh, with the empty bands raised by HSE06's shift. Tauc's line is fitted where α is 100,000 to 400,000 per cm. The index is at 1550 nm, from that spectrum alone. The index leaves out the defects' absorption, below the Tauc gap or under 0.25 eV in r²SCAN. A nearly gapless cell's index can be a fifth from the others'.", "check_against_measurements": {"summary": "Against measurements on chalcogenide films and glasses, this method's mean error, and its root-mean-square error in a change, were: density 3% low and 4% (32 cases, and 1 with no value); Young's modulus 14% low and 20% (32 cases); index 7% high and 11% (18 cases); dielectric constant κ 4% high and 24% (8 cases, and 2 with no value); Tauc gap 22% low and 29% (27 cases). Over amorphous materials of all sorts, they were 1% high and 2% for 50 bond lengths, and 1% high and 13% for 53 coordination numbers. Between like materials the Tauc gap did no better than predicting no change. There were too few cases to judge dielectric constant κ. No formation energy or thermal conductivity was compared.", "properties": {"density": {"bar": "met", "least_change_taken_as_resolved": "10%"}, "Young's modulus": {"bar": "missed, with an error in a change of 20%, against a bar of 13% and 44% for predicting no change", "least_change_taken_as_resolved": "22%"}, "refractive index": {"bar": "missed, with an error in a change of 11%, against a bar of 3.5% and 22% for predicting no change", "least_change_taken_as_resolved": "13%"}, "mean bond length": {"bar": "missed, with an error in a change of 2.7% among films, against a bar of 2% and 22% for predicting no change", "least_change_taken_as_resolved": "4%"}, "mean coordination number": {"bar": "missed, with an error in a change of 13% (15% among films), against a bar of 10% and 69% for predicting no change", "least_change_taken_as_resolved": "17%"}}, "failed": {"Tauc gap, between like materials": "an error in a change of 29%, against a bar of 9% and 24% for predicting no change"}}, "atoms_in_the_cell": {"Ge": 31, "Sb": 22, "Se": 51}, "density_g_per_cm3": 4.992, "youngs_modulus_gpa": 24.191, "mean_coordination": 2.808, "mean_bond_length_angstrom": 2.531, "formation_energy_ev_per_atom": -0.12, "refractive_index": 3.595, "tauc_gap_ev": 0.982, "bulk_modulus_gpa": 19.642, "shear_modulus_gpa": 9.342, "hse06_gap_between_levels_at_gamma_ev": 1.081, "failures": ["It gave no response to a field. Its ε∞ was very uneven or far too large, as a level in the gap can make it, and is left out."], "structure_from_the_learned_potential": {"cubic_cell_side_angstrom": 14.359, "positions_angstrom": {"Ge": [[10.7, 8.936, 9.89], [0.435, 9.454, 5.358], [0.114, 7.11, 8.198], [10.136, 1.409, 13.273], [6.83, 3.529, 11.845], [12.001, 4.592, 8.948], [5.29, 1.499, 12.059], [13.464, 0.001, 14.183], [7.809, 10.77, 8.597], [14.087, 4.889, 1.815], [5.67, 11.013, 1.364], [1.213, 7.083, 4.66], [10.98, 0.673, 10.023], [8.316, 6.626, 13.78], [13.774, 1.126, 11.967], [5.336, 3.667, 5.481], [1.522, 2.579, 0.543], [5.504, 9.01, 12.95], [11.464, 8.882, 6.419], [7.932, 11.764, 4.877], [3.113, 2.495, 12.942], [4.566, 11.347, 10.01], [11.485, 11.122, 3.37], [6.631, 7.94, 5.5], [13.062, 8.116, 10.012], [2.318, 6.726, 2.382], [12.014, 12.082, 11.587], [6.645, 12.574, 2.935], [2.834, 9.562, 6.735], [7.577, 5.342, 3.293], [0.826, 5.241, 11.444]], "Sb": [[1.626, 8.583, 12.466], [5.054, 5.286, 10.915], [7.603, 2.11, 8.244], [9.581, 3.739, 6.856], [0.531, 0.717, 7.25], [4.324, 13.874, 3.278], [3.577, 10.684, 12.381], [6.953, 7.473, 11.304], [7.056, 1.207, 0.544], [7.106, 8.207, 8.326], [12.654, 0.243, 4.52], [12.096, 8.473, 13.471], [2.955, 13.531, 9.814], [1.567, 11.646, 4.182], [4.359, 8.982, 2.529], [14.092, 4.903, 5.479], [9.989, 7.964, 2.618], [1.932, 10.329, 1.663], [6.819, 12.733, 7.109], [3.59, 12.549, 0.684], [3.374, 5.145, 7.801], [9.053, 1.919, 4.687]], "Se": [[0.724, 1.163, 4.693], [12.439, 4.604, 3.473], [7.87, 4.257, 13.882], [7.499, 7.27, 1.805], [12.33, 6.321, 6.827], [4.367, 9.351, 8.661], [14.149, 9.934, 11.116], [11.846, 2.557, 7.556], [6.501, 1.596, 5.262], [13.314, 12.556, 2.898], [9.539, 7.185, 8.784], [2.187, 7.124, 10.41], [3.623, 4.818, 13.071], [4.442, 7.602, 0.196], [3.075, 3.223, 6.045], [11.89, 2.56, 11.623], [1.865, 3.999, 2.553], [6.868, 11.544, 10.658], [12.971, 13.397, 6.778], [0.97, 0.384, 1.295], [13.426, 12.085, 13.669], [5.259, 4.948, 3.489], [8.491, 9.452, 4.907], [13.399, 13.909, 10.225], [10.782, 6.537, 0.403], [8.358, 13.88, 1.961], [8.483, 6.244, 5.263], [5.967, 4.969, 7.416], [2.605, 13.439, 7.274], [10.041, 9.431, 12.159], [12.657, 6.523, 11.802], [6.107, 13.906, 13.094], [4.832, 1.62, 1.853], [0.106, 7.152, 1.332], [8.88, 14.203, 7.795], [10.199, 10.353, 1.5], [1.459, 2.166, 11.179], [8.887, 3.492, 2.598], [10.275, 12.449, 4.935], [0.163, 4.613, 9.047], [7.211, 10.225, 14.111], [10.034, 13.63, 11.979], [12.579, 9.06, 4.029], [4.113, 10.794, 5.062], [11.572, 0.893, 0.862], [13.551, 9.911, 7.341], [13.876, 3.687, 14.157], [4.826, 1.016, 9.766], [10.202, 10.975, 8.732], [3.311, 7.126, 5.955], [8.718, 2.92, 10.508]]}}, "structure_relaxed_by_dft": {"cubic_cell_side_angstrom": 14.39, "positions_angstrom": {"Ge": [[10.649, 8.928, 9.897], [0.68, 9.679, 5.77], [0.122, 7.231, 8.222], [10.356, 1.745, 13.318], [6.78, 3.443, 11.8], [12.164, 4.667, 8.942], [5.254, 1.431, 11.975], [13.573, 0.018, 14.206], [7.807, 10.793, 8.582], [14.127, 4.821, 1.839], [5.711, 10.918, 1.381], [0.96, 7.379, 4.788], [11.06, 0.781, 10.063], [8.158, 6.594, 13.84], [13.904, 1.039, 11.945], [5.348, 3.681, 5.51], [2.097, 2.389, 0.929], [5.397, 8.964, 12.969], [11.522, 8.972, 6.486], [8.033, 11.766, 4.872], [3.073, 2.24, 12.926], [4.497, 11.314, 9.958], [11.547, 11.058, 3.384], [6.649, 7.901, 5.421], [13.029, 8.136, 10.048], [1.905, 7.087, 2.448], [11.885, 12.154, 11.686], [6.852, 12.51, 2.831], [3.0, 9.471, 6.71], [7.564, 5.316, 3.288], [0.814, 5.226, 11.558]], "Sb": [[1.485, 8.723, 12.658], [5.02, 5.193, 10.778], [7.69, 2.143, 8.26], [9.709, 3.764, 6.868], [0.445, 0.85, 7.236], [4.626, 13.992, 3.155], [3.532, 10.749, 12.391], [6.87, 7.418, 11.275], [7.436, 1.02, 0.345], [7.092, 8.221, 8.308], [12.677, 0.264, 4.378], [11.927, 8.424, 13.478], [2.941, 13.595, 9.861], [1.655, 11.801, 4.319], [4.275, 8.932, 2.503], [14.197, 4.955, 5.37], [9.985, 7.964, 2.679], [1.979, 10.537, 1.759], [6.873, 12.791, 7.079], [3.732, 12.639, 0.68], [3.389, 5.201, 7.843], [9.132, 1.979, 4.653]], "Se": [[0.689, 1.231, 4.662], [12.408, 4.556, 3.496], [7.42, 4.248, 13.966], [7.372, 7.25, 1.834], [12.409, 6.405, 6.855], [4.194, 9.182, 8.763], [13.962, 9.989, 11.259], [11.975, 2.633, 7.523], [6.579, 1.648, 5.303], [13.402, 12.481, 2.93], [9.495, 7.22, 8.68], [2.086, 7.209, 10.662], [3.428, 4.667, 12.791], [4.22, 7.593, 0.156], [3.127, 3.184, 6.183], [12.156, 2.642, 11.577], [1.767, 4.613, 3.099], [6.812, 11.422, 10.66], [12.914, 13.583, 6.706], [1.063, 0.135, 1.242], [13.299, 12.128, 13.737], [5.236, 4.92, 3.502], [8.556, 9.435, 5.012], [13.358, 13.805, 10.263], [10.578, 6.495, 0.386], [8.638, 13.675, 1.796], [8.514, 6.174, 5.264], [5.983, 5.009, 7.403], [2.412, 13.475, 7.353], [9.824, 9.268, 12.125], [12.564, 6.508, 11.797], [6.202, 13.882, 12.992], [5.374, 1.664, 1.782], [14.131, 7.09, 1.194], [8.957, 14.267, 7.743], [10.206, 10.33, 1.528], [1.534, 1.924, 10.999], [8.93, 3.509, 2.554], [10.382, 12.359, 5.014], [0.299, 4.737, 9.002], [7.191, 10.102, 14.101], [10.062, 13.94, 12.082], [12.486, 8.973, 4.074], [4.183, 10.909, 5.209], [11.768, 1.116, 0.858], [13.518, 10.158, 7.484], [0.082, 3.511, 14.317], [4.912, 0.915, 9.647], [10.175, 11.022, 8.817], [3.248, 7.101, 5.823], [8.769, 3.024, 10.534]]}}, "run_times": ["melt and quench on a learned NEP in LAMMPS, and an anneal on PET-MAD-S 1.6, 6 runs (96 to 104 atoms): 1,001 to 1,107 s each on 4 vCPUs (AMD EPYC).", "r²SCAN+rVV10 relaxation in VASP, 6 runs (96 to 104 atoms): 637 to 1,525 s each on 16 vCPUs (AMD EPYC, Intel Xeon).", "r²SCAN response to a field in VASP, 3 runs (96 to 104 atoms): 1,897 to 4,216 s each on 16 vCPUs (AMD EPYC, Intel Xeon).", "r²SCAN+rVV10 force constants in VASP, 2 runs (96 to 104 atoms): 423 to 744 s each on 16 vCPUs (AMD EPYC, Intel Xeon).", "r²SCAN+rVV10 elastic constants in VASP, 6 runs (96 to 104 atoms): 705 to 1,530 s each on 16 vCPUs (AMD EPYC, Intel Xeon).", "HSE06 levels in VASP, 4 runs (96 to 104 atoms): 126 to 220 s each on 16 vCPUs (AMD EPYC, Intel Xeon).", "r²SCAN optical spectrum in VASP, 4 runs (96 to 104 atoms): 343 to 591 s each on 16 vCPUs (AMD EPYC, Intel Xeon).", "r²SCAN response to a field in VASP, with no result: 112 s on 16 vCPUs (AMD EPYC)."]}